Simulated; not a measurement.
{"formula": "LaPt", "space_group": "Cmcm", "property": "relaxed structure and ground state", "method": {"name": "B3LYP", "program": "dft", "in_general": "The crystal is relaxed with density functional theory in a plane-wave PAW code, using B3LYP, a hybrid functional that was fitted to molecules, with a fifth of exact exchange, with spin. DFT starts from a learned potential's guess (PET-MAD or PET-OMat) where that lies near the starting structure, and from the starting structure too where the guess goes far. A few collinear magnetic orders are tried wherever a moment survives, and the relaxation keeps the starting symmetry unless such an order lowers it. All this is at 0 K, for perfectly ordered crystals, without zero-point energy, spin–orbit coupling, a Hubbard U or long-range dispersion forces. Here r²SCAN relaxes each crystal first and searches its magnetic orders. B3LYP then relaxes it again on a coarser k-mesh, and its energy is corrected to the usual mesh by the change that r²SCAN shows between the two. In HSE06, where we tested it, that leaves an error of about 2 meV per atom in an insulator, and up to 20 in a metal. Where both functionals give a crystal no moments and a gap of over 0.15 eV, and r²SCAN shows that the coarser mesh displaces its structure, that is corrected in the same way."}, "notes": ["B3LYP began from r²SCAN's result, and ran on a coarser k-mesh. Its energy is corrected to the usual mesh by the change that r²SCAN shows between the two, which in a metal leaves it uncertain by 5 to 20 meV per atom."], "structure": {"cell": {"a": 4.047, "b": 11.329, "c": 4.664}, "sites": [["La", "4c", 0, 0.1344, 0.25], ["Pt", "4c", 0, 0.4055, 0.25]], "relaxed_in": "B3LYP", "starting_structure": "a calculated one from the Materials Project", "before_relaxation": {"space_group": "Cmcm", "cell": {"a": 3.985, "b": 11.166, "c": 4.546}, "sites": [["La", "4c", 0, 0.1356, 0.25], ["Pt", "4c", 0, 0.4088, 0.25]]}}, "values": {"volume_Å3_per_atom": 26.73, "density_g_per_cm3": 10.37, "formation_energy_eV_per_atom": -1.482, "band_gap_eV": 0.0, "magnetic_order": "none"}, "notes_on_the_results": {"notes": ["Relaxed LaPt: space group Cmcm, 4 atoms in the primitive cell, 26.73 Å³ per atom, 10.37 g/cm³", "Neighbours: La has 7 Pt (1 at 3.07, 4 at 3.12 and 2 at 3.29 Å) and 2 La at 3.84 Å. Pt has 7 La (1 at 3.07, 4 at 3.12 and 2 at 3.29 Å) and 2 Pt at 3.17 Å.", "Formation energy: −1.482 eV per atom, from double hcp La (space group P6_3/mmc) and fcc Pt (space group Fm-3m, ferromagnetic in the lowest state that our search found in B3LYP, unlike the real metal).", "Magnetism: no moments. No lower state with moments came from a search in r²SCAN, or from a start with high spins in B3LYP.", "r²SCAN had relaxed the crystal to 25.30 Å³ per atom.", "Band gap (B3LYP): none, so it is a metal."]}, "run_times": {"this_calculation": ["r²SCAN single point, 11 runs: from 4 s (4 atoms, 100 k-points, spin-polarised) to 19 s (8 atoms, 160 k-points, spin-polarised, light settings) on 4 vCPUs (AMD EPYC), summing to 1.9 min.", "r²SCAN single point, 2 runs (8 atoms, 192 k-points, spin-polarised, light settings): 6 s each on 16 vCPUs (AMD EPYC).", "r²SCAN relaxation (4 atoms, 420 k-points, 5 steps): 9 s on 4 vCPUs (AMD EPYC).", "r²SCAN relaxation (4 atoms, 2,112 k-points, 6 steps): 10 s on 16 vCPUs (AMD EPYC).", "B3LYP single point, 3 runs (4 atoms, 300 k-points): from 3.4 min to 7.0 min (spin-polarised) on 16 vCPUs, summing to 14 min.", "B3LYP relaxation (4 atoms, 300 k-points, 7 steps): 5.4 min on 16 vCPUs (AMD EPYC).", "Together these used 5.4 vCPU-hours."]}}